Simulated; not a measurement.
{"formula": "BaCu2GeS4", "space_group": "P3_121", "property": "self-trapping of a carrier as a small polaron", "of": {"carrier": "electron"}, "method": {"name": "r²SCAN supercell at one k-point, searched from several distortions in PBEsol, with the carrier's self-interaction avoided by taking its energy from an orbital of the distorted, neutral cell and its forces from a run with a twentieth of it, and corrected for the cell's size", "program": "VASP 6.6.1, with our DFT code for the permittivities, and pydefect 0.10.1 for the correction", "known_error": "In 34 cases in oxides and halides, of which only three were free holes, it agreed with measurement on whether a carrier traps itself."}, "notes": ["A starting distortion around a single atom was calculated for Ge and Cu, and for no other element.", "The remaining notes are on the crystal's structure and ground state.", "A measured crystal that otherwise matches it is reported with a distortion to a lower symmetry, which the calculated one lacks.", "r²SCAN puts Cu's and Ag's filled d levels too high, so such a compound's gap is typically 0.6 to 1.1 eV too narrow, and can close."], "structure": {"cell": {"a": 6.229, "c": 15.446}, "sites": [["Ba", "3a", 0.4318, 0, "1/3"], ["Cu", "6c", 0.0684, 0.4218, 0.4221], ["Ge", "3b", 0.2886, 0, "5/6"], ["S", "6c", 0.0461, 0.5306, 0.0528], ["S", "6c", 0.0944, 0.7632, 0.498]], "relaxed_in": "r²SCAN", "starting_structure": "a measured one from the Crystallography Open Database"}, "values": {"trapping_energy_eV": 0.0}, "ground_state": {"method": "r²SCAN", "program": "our DFT code", "energy_above_hull_meV_per_atom": 0, "magnetic_order": "none"}, "notes_on_the_results": {"notes": ["The supercell has 72 atoms, and its images lie 10.8 Å apart. In that cell, at one mean-value k-point, away from Γ, VASP relaxed two starting distortions with PBEsol, and then with r²SCAN the lowest that stayed localised and the likeliest that didn't. In r²SCAN, at that k-point, the undistorted cell's lowest empty orbital is 43% on S, 30% on Ge, 22% on Cu and 6% on Ba, counting only what lies within spheres about the atoms, which would miss much of it if it is s-like. The electron's level is the energy of the lowest empty orbital of the distorted, neutral cell.", "A localised electron is only metastable, and costs 0.05 eV more than a free one at the conduction-band bottom. So the trapping energy is given as 0, though that cost is within this method's error. Its level lies 0.43 eV below that edge, and the distortion costs 0.48 eV.", "24% of its orbital is on one Ge, with 43% in all on four S nearby. The Ge's 4 bonds to S, of 2.24 Å, lengthen by 0.12 Å.", "These energies already include pydefect's correction for the cell's small size, mostly for the ions' polarisation beyond it. It lowers the electron's energy by 0.06 eV and deepens its level by 0.13 eV, but those parts depend on the supercell, and only the totals belong to the crystal. The correction uses a high-frequency permittivity of 7.0, and a static permittivity of 10.3 to 10.4 by axis.", "The remaining notes are on the crystal's structure and ground state.", "The crystal's relaxation began in space group P3_1 with 24 atoms in the primitive cell, and ended within 0.03 Å of the higher symmetry of space group P3_121."]}, "run_times": {"this_property": ["Our DFT code, r²SCAN single point (24 atoms, 36 k-points): 27 s on 4 vCPUs (Intel Xeon Platinum 8259CL).", "Our DFT code, r²SCAN DFPT Γ-point phonons, permittivity and Born charges with their ground state (24 atoms, 50 k-points, further k-points of its own for the field's response): 4.0 min on 16 vCPUs (AMD EPYC).", "pydefect, finite-size charge corrections, 2 runs: 2 to 4 s each on 4 vCPUs (AMD EPYC)."]}}